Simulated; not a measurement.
{"formula": "Cs2Sb", "space_group": "Pnma", "property": "a U for most anions' p and metals' d shells, and the gap", "method": {"name": "ACBN0, starting from the crystal as relaxed in r²SCAN+rVV10", "program": "Octopus 16.4; Quantum ESPRESSO 7.5", "run_in": "PBEsol+U by ACBN0", "as_run": ["Octopus calculated a U, less its J, for each shell below, from its own orbitals and occupations by ACBN0, self-consistently in PBEsol, without spin or spin–orbit coupling and with no atom moved."], "by_quantity": ["band gap: PBEsol with ACBN0's U's; with no U on a p shell"], "in_general": "ACBN0 gives most anions' p shells and most metals' filled or filling d shells a U, from their Hartree–Fock energy, self-consistently in PBEsol without spin–orbit coupling. Its orbitals aren't orthogonalised, which can change gaps by 1 eV. A magnet starts from its ground state's order, and its orbitals' states aren't searched. On 67 crystals, four magnetic, our tests missed measured gaps by 0.5 eV on average, and by up to 2.4. Octopus calculates the U's and the bands, and Quantum ESPRESSO checks the gap with the same U's. Our own scripts read the gaps from them."}, "notes": ["Octopus calculated a U, less its J, for each shell below, from its own orbitals and occupations by ACBN0, self-consistently in PBEsol, without spin or spin–orbit coupling and with no atom moved.", "The band edges were sought on the k-mesh, and at the ground state's own edges and nearest valleys.", "No p shell gets a U in this crystal, so a gap between s and p bands stays about as narrow as in plain PBEsol."], "values": {"band_gap_by_ACBN0_in_eV": "0.3 (with no U on a p shell)", "mean_U_of_the_most_electronegative_anion's_p_shell_by_ACBN0_in_eV": null}, "structure": {"cell": {"a": 16.051, "b": 6.346, "c": 11.129}, "sites": [["Cs", "4c", 0.0048, 0.25, 0.1727], ["Cs", "4c", 0.207, 0.25, 0.9123], ["Cs", "4c", 0.255, 0.25, 0.245], ["Cs", "4c", 0.4416, 0.25, 0.918], ["Sb", "4c", 0.1665, 0.25, 0.569], ["Sb", "4c", 0.347, 0.25, 0.5959]], "relaxed_in": "r²SCAN+rVV10", "starting_structure": "a measured one from the Crystallography Open Database"}, "notes_on_the_results": {"notes": ["Hubbard U: Sb1 4d 18.29 and Sb2 4d 18.27 eV. No other shell gets one. A state counts towards a U by its share on that shell, so the U is smaller, often by half, where the shell's band mixes with another.", "Band gap: those U's give 0.30 eV (Quantum ESPRESSO, which checks it, gives 0.30 eV). It is indirect, and the least direct one is 0.41 eV. In plain PBEsol, on the same structure, the gap is 0.30 eV."]}, "run_times": {"this_calculation": ["Octopus, PBEsol ACBN0 self-consistent DFT+U ground state with a second run without U (24 atoms, 16 k-points, 38×66×96 real-space grid): 3.9 h on 32 vCPUs (Intel Xeon)."]}}